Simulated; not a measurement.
{"formula": "Mg3Pd4Si", "space_group": "I4/mmm", "property": "optical response and colour of a metal", "method": {"name": "r²SCAN", "program": "dft", "known_error": "In our tests on 21 metals, its reflectance near 633 nm missed the measured one by 4 percentage points in the median, but by 19 to 28 in copper, TiN and AuAl₂, and in an earlier test by 38 in VN."}, "notes": ["The spectrum is that of independent particles, without local fields or spin–orbit coupling. The free electrons' damping isn't calculated, but taken as 0.1 eV. The transitions between bands are smeared by 0.1 eV, and their lifetimes, which would smooth peaks and dips, are left out.", "A reflectance is a flat surface's at normal incidence, and the colour is that of its mirror reflection in daylight. They and ε are means over polarisations. The film is free-standing and has that mean ε, and the sunlight is AM1.5G. The sphere is far smaller than the wavelength, and a value for a range is a mean over photon energy. The dip is the lowest clear local minimum from 390 to 750 nm, and its place is only rough.", "The lowest plasmon is taken as the first energy at which ε₁ rises through zero with an ε₂ under 2, or under 5 if that zero is sharp. The strongest peak of energy loss can lie far higher. Over 8 eV ε₁ often grazes zero, so the plasmon can be many eV wide, and another zero could have counted. Its energy hasn't been tested against measurement."], "structure": {"cell": {"a": 4.312, "c": 12.956}, "sites": [["Mg", "2a", 0, 0, 0], ["Mg", "4e", 0, 0, 0.2503], ["Pd", "8g", 0, 0.5, 0.1151], ["Si", "2b", 0, 0, 0.5]], "relaxed_in": "r²SCAN", "starting_structure": "a calculated one from the Alexandria database"}, "values": {"unscreened_plasma_energy_of_free_electrons_eV": 6.61, "least_unscreened_plasma_energy_over_polarisations_eV": 6.51, "polarisation_of_plasmon_and_onset": "none, as they are those of the mean ε", "lowest_plasmon_eV": 15.75, "interband_onset_eV": null, "reflectance_percent": {"450 nm": 33, "550 nm": 51, "633 nm": 69, "650 nm": 72}, "permittivity_at_633_nm": {"ε1": -7.5, "ε2": 5.5}, "dip_in_reflectance": {"wavelength_nm": 460, "reflectance_percent": 32}, "interband_ε2": {"0.5 eV": 67, "0.75 eV": 23, "1 eV": 17, "1.25 eV": 9.9, "1.5 eV": 6.4, "2 eV": 5.0, "3 eV": 8.4, "5 eV": 5.0}, "plasmonic_quality_−ε1/ε2_at_633_nm": 1.4, "colour_CIELAB": {"L*": 78, "a*": 8, "b*": 21, "C*": 22}, "sunlight_absorbed_by_an_opaque_piece_percent": 29, "daylight_through_a_10_nm_film_percent": 54, "width_of_hyperbolic_range_eV": 0.0, "absorption_of_a_small_sphere_in_water_um2_per_um3": {"400 to 700 nm": 33, "700 to 1350 nm": 3.2}, "mean_interband_ε2_from_800_to_2500_nm": 20}, "ground_state": {"method": "r²SCAN", "program": "dft", "energy_above_hull_meV_per_atom": 22, "magnetic_order": "none"}, "notes_on_the_results": {"notes": ["The free electrons' plasma energy is 6.61 eV (6.5 across c and 6.8 along c). The mean ε₁ first rises through zero at 2.63 eV, but with an ε₂ of 5.9 that is too damped to count as a plasmon. The lowest zero that is sharp, or has little loss, is the plasmon at 15.75 eV.", "Up to 8 eV, the mean ε₂ of the transitions between bands has a local peak of 9.7 at 3.6 eV. It is already over 1 at 0.3 eV, the lowest energy that is looked at, so no onset is given. A clear window, in which it stays under 1 just above the plasmon, is looked for only where the plasmon lies under 5 eV.", "Between 0.5 and 5 eV, a small sphere of it in water absorbs with its most prominent peak at 2.31 eV, where its cross-section for each volume is 43 μm² per μm³ and ε is −2.7 + 5.4i for the polarisation that absorbs most. By 5 eV that cross-section has risen further, to 84. The sphere's plasmon needs ε₁ near −3.5 and a small ε₂.", "From 2.91 eV to 3.25 eV, ε₁ is negative for one polarisation and positive for another, and that is the widest of several such stretches. But to count as hyperbolic it has to be larger in size than ε₂ in both, and no such range is 0.05 eV wide. Within that stretch it comes nearest at 3.04 eV, where ε is 1.1 + 8.5i across c and −0.62 + 8.3i along c."]}, "run_times": {"this_property": ["r²SCAN single point with independent-particle optics (8 atoms, 512 k-points, 114 bands, k·p interpolation between the k-points): 93 s on 4 vCPUs (AMD EPYC)."]}}